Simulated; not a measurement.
{"formula": "MgFe2F6", "space_group": "Pnnm", "property": "magnetic ordering temperature, exchange couplings and magnons", "method": {"name": "r²SCAN+U (U = 2.5 eV on Fe) fit to collinear orders' energies, with a classical Monte Carlo", "program": "The DFT code and UppASD 6.0.2", "known_error": "On oxides and fluorides with a U it was mostly too low, and came within a quarter of the measured ordering temperature for 7 of 9 in our first test but only 1 of 11 in a second, where it gave 0.1 to 2 times the measured one, and it was far too high for a ferromagnetic iodide."}, "notes": ["These values belong to the calculated collinear order, which may well not be the real one, and another order would have others.", "The couplings are from the energies of collinear orders, with the relaxed crystal held. 21 runs were made, in cells of up to 36 atoms. The k-meshes have 24 to 48 points.", "The magnons are from linear spin-wave theory without anisotropy.", "The Curie–Weiss temperature is much rougher than an ordering temperature, and can have the wrong sign where couplings compete.", "A coupling's neighbours are the number of such pairs that an atom of its first site has, on average.", "With the same couplings, quantum spins S would have mean-field and Curie–Weiss temperatures (S + 1)/S times as large as these classical ones.", "With a U the couplings and magnons may still be too strong. Classical spins order too low, which can hide that in the temperature.", "The remaining notes are on the crystal's structure and ground state.", "In our tests on five chlorides and bromides, the gap in r²SCAN with a U was up to 1.5 eV too narrow. We have tested no fluoride, whose gap may be several eV too narrow.", "r²SCAN+U can choose the wrong magnetic order, or give one to a crystal that really has none."], "structure": {"cell": {"a": 4.854, "b": 5.401, "c": 8.574}, "sites": [["Mg", "2a", 0, 0, 0], ["Fe", "4f", 0, 0.5, 0.1882], ["F", "4g", 0.1958, 0.32, 0], ["F", "8h", 0.2223, 0.8417, 0.168]], "relaxed_in": "r²SCAN+U (U = 2.5 eV on Fe)", "starting_structure": "a calculated one from the Alexandria database"}, "values": {"neel_temperature_K": 14, "mean_field_temperature_K": 26, "curie_weiss_temperature_K": -24, "model_keeps_the_order": true, "magnon_bandwidth_meV": 3.7, "fastest_magnon_speed_km_per_s": 1.2, "slowest_magnon_speed_km_per_s": 0.25, "mean_spins_with_what_they_induce_μB": {"Fe": 4.0}, "chief_couplings": [{"pair": "Fe–Fe", "distance_Å": 3.23, "neighbours": 1, "spins": "parallel", "J_meV": 0.47}, {"pair": "Fe–Fe", "distance_Å": 3.78, "neighbours": 4, "spins": "opposed", "J_meV": -1.63}, {"pair": "Fe–Fe", "distance_Å": 4.85, "neighbours": 2, "spins": "parallel", "J_meV": -0.02}, {"pair": "Fe–Fe", "distance_Å": 5.35, "neighbours": 1, "spins": "parallel", "J_meV": -0.04}, {"pair": "Fe–Fe", "distance_Å": 5.4, "neighbours": 2, "spins": "parallel", "J_meV": 0.04}, {"pair": "Fe–Fe", "distance_Å": 5.62, "neighbours": 4, "spins": "opposed", "J_meV": 0.04}, {"pair": "Fe–Fe", "distance_Å": 5.62, "neighbours": 4, "spins": "opposed", "J_meV": 0.0}, {"pair": "Fe–Fe", "distance_Å": 5.83, "neighbours": 2, "spins": "parallel", "J_meV": 0.0}, {"pair": "Fe–Fe", "distance_Å": 6.29, "neighbours": 2, "spins": "parallel", "J_meV": -0.07}, {"pair": "Fe–Fe", "distance_Å": 7.26, "neighbours": 2, "spins": "parallel", "J_meV": -0.04}]}, "ground_state": {"method": "r²SCAN+U", "program": "dft", "energy_above_hull_meV_per_atom": 55, "magnetic_order": "antiferromagnetic"}, "notes_on_the_results": {"notes": ["They are fitted to E = −Σ J e·e over pairs of unit vectors, so a positive J favours parallel spins. There are 11 couplings, out to 7.3 Å, which take in those of longer bonds. Of the couplings, 1 is too small to tell from none, and taken as none. The fit has no separate term for one bond within that reach, at 7.26 Å, so its coupling is either missing or taken in by others. The fit misses the energies by 0.00 meV per spin, where those energies span 6.8 meV per spin.", "All of one atom's couplings add up to: Fe +6.61 meV. In such a sum each counts as positive where it favours this order. In the model, parallel spins lie 6.4 meV per spin above this order, with the structure held.", "In the model this order is stable against every small turn, so no spiral, canting or other order lies lower."]}, "run_times": {"this_property": ["r²SCAN+U single point, 4 runs (18 atoms, 48 k-points, spin-polarised): 17 to 27 s each on 4 vCPUs (AMD EPYC), summing to 89 s.", "r²SCAN+U single point, 17 runs (36 atoms, spin-polarised): from 10 s to 18 s (both of those: 24 k-points) on 16 vCPUs (AMD EPYC), summing to 4.1 min.", "UppASD, classical Heisenberg Monte Carlo temperature scan with the model's ground state and spin waves (4 spins and 48 couplings per cell, supercells of some thousands of spins): 26 s on 16 vCPUs (Intel Xeon).", "Together these used 78 vCPU-minutes."]}}